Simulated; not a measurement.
{"formula": "ScTi2In", "space_group": "Ama2", "property": "electric field gradients and quadrupole couplings", "method": {"name": "r²SCAN", "program": "dft", "known_error": "In our tests on 74 crystals, none a known magnet or with a U, 83 quadrupole couplings lay typically 10% from the measured ones, but small ones can be far off, and in four salts with nearly degenerate d orbitals Fe's Mössbauer splittings were mostly 1.6 to 3 times too large."}, "notes": ["The gradients are for atoms at rest. Vzz is the tensor's principal value of largest size. A coupling is the size of eQVzz/h, for the isotope's tabulated quadrupole moment Q (Stone, IAEA, INDC(NDS)-0833, 2021). A site's number counts its element's sites in the structure's order.", "Spin–orbit coupling is left out, which can move the gradients at and beside In. In our tests it moved some heavy elements' by next to nothing, and Bi's in Bi₂Se₃ by over half.", "The gradients are those of the magnetic state, whose order, uneven filling of the orbitals or slight distortion can give a site a gradient or an asymmetry that the structure's symmetry forbids. Where it makes a site's atoms differ, the largest is given. An NQR line leaves out the hyperfine field of that order, which would split it.", "The remaining notes are on the crystal's structure and ground state.", "r²SCAN can give a metal moments that are too large, or that the real one lacks, and can choose the wrong order."], "caution": "Some of these results are doubtful; see the notes after them.", "values": {"sites": {"Sc": {"Vzz_1e21_V_per_m2": -0.98, "asymmetry": 0.45, "isotope": "45Sc", "quadrupole_coupling_size_MHz": 5.23, "highest_NQR_line_MHz": 1.1}, "Ti1": {"Vzz_1e21_V_per_m2": 1.2, "asymmetry": 0.32, "isotope": "49Ti", "quadrupole_coupling_size_MHz": 7.14, "highest_NQR_line_MHz": 1.51}, "Ti2": {"Vzz_1e21_V_per_m2": 0.93, "asymmetry": 0.33, "isotope": "49Ti", "quadrupole_coupling_size_MHz": 5.58, "highest_NQR_line_MHz": 1.18}, "In": {"Vzz_1e21_V_per_m2": 0.37, "asymmetry": 0.17, "Vzz_axis": "towards a neighbouring Ti", "isotope": "115In", "quadrupole_coupling_size_MHz": 6.82, "highest_NQR_line_MHz": 1.13}}}, "structure": {"cell": {"a": 4.913, "b": 10.195, "c": 6.425}, "sites": [["Sc", "4b", 0.25, 0.1028, 0], ["Ti", "4b", 0.25, 0.1014, 0.5051], ["Ti", "4b", 0.25, 0.3605, 0.7652], ["In", "4b", 0.25, 0.3416, 0.2515]], "relaxed_in": "r²SCAN", "starting_structure": "a calculated one from the Open Quantum Materials Database"}, "ground_state": {"method": "r²SCAN", "program": "dft", "energy_above_hull_meV_per_atom": 33, "magnetic_order": "ferromagnetic"}, "notes_on_the_results": {"notes": ["By Löwdin's projections, In's p orbital along the axis of Vzz holds 1.01 electrons, and the two across it 1.03 each on average. These counts move charge from anions to cations, so they compare only between sites with like neighbours, and to about 0.03 electron. In our tests an imbalance of under 0.2 electron followed the gradient poorly.", "At Sc, Ti1 and Ti2, a coarser mesh of k-points may change the gradient by up to a quarter, or by 0.04 × 10²¹ V/m² where it is small."]}, "run_times": {"this_property": ["r²SCAN single point with electric field gradients, 2 runs (8 atoms, spin-polarised): 68 s (1,280 k-points) and 2.5 min (2,600 k-points) on 16 vCPUs (Intel Xeon).", "r²SCAN single point (8 atoms, 576 k-points, spin-polarised): 82 s on 16 vCPUs (Intel Xeon).", "Together these used 80 vCPU-minutes."]}}